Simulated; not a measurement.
{"formula": "CaTe2O5", "space_group": "P2_1/c", "property": "relaxed structure and ground state", "method": {"name": "PBE", "program": "dft", "in_general": "The crystal is relaxed with density functional theory in a plane-wave PAW code, using PBE, a GGA functional, with spin. DFT starts from a learned potential's guess (PET-MAD or PET-OMat) where that lies near the starting structure, and from the starting structure too where the guess goes far. A few collinear magnetic orders are tried wherever a moment survives, and the relaxation keeps the starting symmetry unless such an order lowers it. All this is at 0 K, for perfectly ordered crystals, without zero-point energy, spin–orbit coupling, a Hubbard U or long-range dispersion forces."}, "values": {"volume_Å3_per_atom": 18.16, "density_g_per_cm3": 4.29, "formation_energy_eV_per_atom": -1.627, "band_gap_eV": 3.47, "least_direct_gap_eV": 3.55, "magnetic_order": "none"}, "structure": {"cell": {"a": 9.673, "b": 5.878, "c": 11.195, "beta": 114.08}, "sites": [["Ca", "4e", 0.0277, 0.1942, 0.1418], ["Te", "4e", 0.255, 0.6777, 0.2156], ["Te", "4e", 0.3484, 0.1373, 0.4871], ["O", "4e", 0.1152, 0.6449, 0.5822], ["O", "4e", 0.1326, 0.5132, 0.2804], ["O", "4e", 0.2072, 0.5207, 0.8408], ["O", "4e", 0.2226, 0.0913, 0.5943], ["O", "4e", 0.4729, 0.6077, 0.089]], "relaxed_in": "PBE", "starting_structure": "a measured one from the Crystallography Open Database", "before_relaxation": {"space_group": "P2_1/c", "cell": {"a": 9.382, "b": 5.709, "c": 11.132, "beta": 115.11}, "sites": [["Ca", "4e", 0.0191, 0.2031, 0.139], ["Te", "4e", 0.264, 0.678, 0.2205], ["Te", "4e", 0.3491, 0.1447, 0.4904], ["O", "4e", 0.1183, 0.6442, 0.5884], ["O", "4e", 0.1455, 0.5105, 0.2882], ["O", "4e", 0.203, 0.5176, 0.8467], ["O", "4e", 0.2264, 0.0903, 0.5982], ["O", "4e", 0.4774, 0.6062, 0.0903]]}}, "measured": ["Measured at an unlisted temperature: a = 9.382 Å, b = 5.709 Å, c = 11.132 Å and β = 115.11° (Weil and Stöger, Acta Crystallographica C, 2008; COD 2016767). The relaxed volume is 7.6% larger. In the measured cell, the relaxed fractional coordinates put every atom within 0.12 Å of its measured place."], "notes_on_the_results": {"notes": ["Relaxed CaTe₂O₅: space group P2_1/c, 32 atoms in the primitive cell, 18.16 Å³ per atom, 4.29 g/cm³", "Neighbours: Ca has 7 O (6 at 2.32 to 2.53 and 1 at 2.89 Å). Te1 has 4 O (3 at 1.87 to 2.02 and 1 at 2.42 Å). Te2 has 4 O at 1.89 to 2.22 Å. O1 and O2 have 1 Te at 1.87 to 1.89 Å and 2 Ca at 2.32 to 2.38 Å. O3 has 2 Te at 1.89 and 2.42 Å and 2 Ca at 2.53 and 2.89 Å. O4 has 2 Te at 2.02 and 2.05 Å (122° apart) and 1 Ca at 2.50 Å. O5 has 2 Te at 1.93 and 2.22 Å (103° apart). The shortest Ca–Ca distance is 3.77 Å.", "Formation energy: −1.627 eV per atom, from fcc Ca (space group Fm-3m), trigonal Te (space group P3_121) and O₂ molecules.", "Magnetism: no moments survive from a start with parallel spins.", "Band gap (PBE): 3.47 eV, indirect, from a point near k = (0.47, 0.24, 0.03) to Γ. The least direct gap is 3.55 eV, at Γ. Here k is in the reciprocal axes of the conventional cell."]}, "run_times": {"this_calculation": ["The learned potential PET-MAD, first guess at the structure, which DFT may not use (32 atoms): 17 s on 4 vCPUs (AMD EPYC).", "PBE single point (32 atoms, 16 k-points, spin-polarised): 41 s on 4 vCPUs (Intel Xeon).", "PBE single point (32 atoms, 80 k-points): 16 s on 16 vCPUs (AMD EPYC).", "PBE relaxation (32 atoms, 16 k-points, 8 steps): 18 s on 16 vCPUs (Intel Xeon).", "PBE single point with band energies, 3 runs (32 atoms, 16 k-points): from 11 s (bands at 20 k-points) to 19 s (bands at 15 k-points) on 16 vCPUs, summing to 48 s.", "Together these used 26 vCPU-minutes."]}}